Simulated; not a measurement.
{"formula": "C6H4MoN6O8Zn2", "space_group": "I-42m", "property": "electronic permittivity and Born charges", "method": {"name": "HSE06 perturbation theory, with the ions held, on the structure from r²SCAN+rVV10", "program": "dft", "known_error": "In our tests of HSE06 on 19 crystals without moments, the electronic permittivity was typically 2% from the measured one, and at worst 35% too low, but no tested crystal was molecular or hydrogen-bonded."}, "notes": ["The indices and the reflectance, at normal incidence, hold well below the gap and above the vibrations, and the polarisability is by Clausius and Mossotti's relation. A single permittivity is a mean over directions, and the single index and the reflectance follow from the mean electronic permittivity. The principal indices are listed lowest first, and the birefringence is their spread.", "Tensors have x along a and y in the plane of a and b, and a Born tensor is that of the atom at its site's listed position, with a row for each direction of the field. An element's sites are numbered in the structure's order.", "The structure's stability wasn't tested in HSE06.", "The remaining notes are on the crystal's structure and ground state.", "The gap in r²SCAN+rVV10 is typically 20 to 30% too narrow, by our tests."], "caution": "The crystal's structure or ground state is in some doubt; see the notes after the results.", "values": {"electronic_permittivity": 2.34, "refractive_index": 1.53, "principal_refractive_indices": [1.505, 1.505, 1.583], "birefringence": 0.078, "reflectance_below_the_gap": 0.044, "electronic_polarisability_Å3_per_formula_unit": 31.8, "electronic_permittivity_tensor": [[2.26, 0, 0], [0, 2.26, 0], [0, 0, 2.51]], "born_charges_e": [{"site": "Zn", "mean": 2.32, "tensor": [[2.84, 0, 0], [0, 2.1, -0.03], [0, 0.45, 2.03]]}, {"site": "Mo", "mean": 3.95, "tensor": [[3.86, 0.15, 0], [-0.15, 3.86, 0], [0, 0, 4.14]]}, {"site": "C1", "mean": -0.12, "tensor": [[0.44, -0.48, 0.34], [-0.48, 0.44, 0.34], [0.32, 0.32, -1.22]]}, {"site": "C2", "mean": -0.07, "tensor": [[-0.04, 0.05, -0.14], [-0.27, 0.13, 0.19], [0.63, -0.47, -0.31]]}, {"site": "O1", "mean": -1.65, "tensor": [[-0.84, 0.52, 0.31], [0.45, -2.31, -1.28], [0.17, -1.41, -1.79]]}, {"site": "O2", "mean": -0.98, "tensor": [[-1.16, 0.57, 0.39], [0.57, -0.8, -0.16], [0.55, -0.33, -0.98]]}, {"site": "N1", "mean": 1.84, "tensor": [[1.47, -0.98, -0.49], [-0.98, 1.47, -0.49], [-0.53, -0.53, 2.57]]}, {"site": "N2", "mean": -0.48, "tensor": [[-0.91, 0.51, 0.07], [0.54, -0.77, -0.24], [0.05, -0.3, 0.25]]}, {"site": "H", "mean": 0.17, "tensor": [[0.17, -0.02, 0.01], [0, 0.22, -0.03], [-0.04, -0.03, 0.11]]}]}, "structure": {"cell": {"a": 13.577, "c": 9.349}, "sites": [["Zn", "8f", 0.3052, 0, 0], ["Mo", "4d", 0, 0.5, 0.25], ["C", "8i", 0.1655, 0.1655, 0.0029], ["C", "16j", 0.1621, 0.2345, 0.7986], ["O", "16j", 0.0424, 0.4017, 0.1433], ["O", "16j", 0.0744, 0.1881, 0.2034], ["N", "8i", 0.141, 0.141, 0.1456], ["N", "16j", 0.1188, 0.2357, 0.9294], ["H", "16j", 0.1392, 0.2842, 0.7149]], "relaxed_in": "r²SCAN+rVV10", "starting_structure": "a measured one from the Crystallography Open Database"}, "ground_state": {"method": "r²SCAN+rVV10", "program": "dft", "energy_above_hull_meV_per_atom": 407, "magnetic_order": "none"}, "notes_on_the_results": {"notes": ["The remaining notes are on the crystal's structure and ground state.", "The crystal's relaxation moved far from the starting structure.", "Its volume ends 7% smaller and its cell's c ends 7% shorter than in the measured structure from which it began."]}, "run_times": {"this_property": ["HSE06 single point (54 atoms, 2×2×2 k-mesh): 34 s on 16 vCPUs (Intel Xeon).", "HSE06 DFPT permittivity and Born charges with their ground state (54 atoms, 2×2×2 k-mesh, further k-points of its own for the field's response): 2.7 min on 32 vCPUs (Intel Xeon).", "Together these used 95 vCPU-minutes."]}}